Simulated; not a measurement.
{"formula": "Sc6CoP2", "space_group": "P-62m", "property": "orbital make-up of the electronic states", "method": {"name": "r²SCAN, with Löwdin's projections of the states", "program": "our DFT code", "known_error": "In our tests on 61 crystals, our DFT code and VASP agreed within 0.05 eV on a centre and 1 point on a share nine times in ten, but another choice of orbitals often changes a share by 10 to 60% of itself, and typically moves a centre by 0.1 eV, or by 0.3 for an early metal's d and 0.7 for a metal's p."}, "notes": ["Our DFT code projects the states on free atoms' orbitals, made orthogonal by Löwdin's method, and our own script averages over energy, so counts and shares are approximate.", "A shell's centre is the mean energy of the middle 80% of its filled states, over all its element's atoms, and its marks are the means around their 10% and 90% points. Its count includes its share of the bonds, so a formally empty shell has one too.", "Energies are from the Fermi level, and states are counted down to −12 eV, or −17 for Sc 3d and P 3p. A shell may have gaps between its marks, so its centre is a mean and needn't be a level. Weight in a distant band can pull a mark far out, and the centre too.", "Densities of states are of both spins, and are converged to about 5%, except beside narrow peaks and in dips. Those at the Fermi level are averaged over about 0.1 eV, so beside a steep edge they take in its tail.", "The rest of the states lies in shells that aren't named, such as most elements' outer s, or in no orbital, as between the atoms. Most metals' empty p shells aren't projected on, so their neighbours' counts and shares take in part of that weight.", "The d shell of Sc is wide enough to take in part of the neighbours' states, so its weight in the filled states and at the Fermi level can be too high.", "The remaining notes are on the crystal's structure and ground state.", "r²SCAN puts the magnetic metals Cr, Fe and Co too low in energy beside many of their compounds, so one that has been made can seem unstable, most of all where that element is among its competing phases.", "r²SCAN can give a metal moments that are too large, or that the real one lacks, and can choose the wrong order."], "structure": {"cell": {"a": 7.21, "c": 3.758}, "sites": [["Sc", "3f", 0.4089, 0, 0], ["Sc", "3g", 0.7511, 0, 0.5], ["Co", "1a", 0, 0, 0], ["P", "2d", "1/3", "2/3", 0.5]], "relaxed_in": "r²SCAN", "starting_structure": "a calculated one from the Open Quantum Materials Database"}, "values": {"filled_shells": {"Sc 3d": {"electrons_per_atom": 1.9, "centre_eV": -1.77, "lower_mark_eV": -4.7, "upper_mark_eV": -0.3}, "Co 3d": {"electrons_per_atom": 7.9, "centre_eV": -1.94, "lower_mark_eV": -2.5, "upper_mark_eV": -1.1}, "P 3p": {"electrons_per_atom": 4.1, "centre_eV": -3.69, "lower_mark_eV": -4.9, "upper_mark_eV": -2.0}}, "states_at_the_fermi_level_per_eV_per_atom": 0.51, "mean_states_per_eV_per_atom_in_ranges_from_the_fermi_level": {"−1.5 to 0 eV": 0.74, "−0.3 to 0 eV": 0.47, "0 to 0.3 eV": 0.85, "0 to 1.5 eV": 0.91}, "shares_at_the_fermi_level_percent": {"Sc 3d": 79, "Co 3d": 6, "P 3p": 2, "the rest": 13}, "states_at_the_fermi_level_per_eV_per_atom_of_its_element": {"Sc 3d": 0.61, "Co 3d": 0.26, "P 3p": 0.049}}, "ground_state": {"method": "r²SCAN", "program": "our DFT code", "energy_above_hull_meV_per_atom": 37, "magnetic_order": "ferromagnetic"}, "notes_on_the_results": {"notes": ["Within 1.5 eV of the Fermi level the density of states, per eV and atom and averaged over about 0.1 eV, is highest (1.44) at the lower end of that range. Within 1.5 eV of the Fermi level it is lowest (0.42) at −0.10 eV."]}, "run_times": {"this_property": ["Our DFT code, r²SCAN single point with density of states (9 atoms, 360 k-points, 2,178-point k-mesh for the density of states, spin-polarised): 62 s on 16 vCPUs (AMD EPYC)."]}}